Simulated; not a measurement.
{"property": "XPS core-level shifts at a defect", "host": "bixbyite Y₂O₃", "formula": "Y2O3", "space_group": "Ia-3", "defect": "F on a site of O next to Zr on a site of Y", "symbol": "F_O–Zr_Y(-2)", "charge": -2, "series": ["Core-level shifts of F in bixbyite Y₂O₃", "Core-level shifts of Zr in bixbyite Y₂O₃", "Core-level shifts of the host's atoms around a guest on a site of O next to Zr on a site of Y in bixbyite Y₂O₃"], "method": "Every value is calculated by DFT, and not measured, in the plane-wave PAW program VASP 6.6.1. The cell has 160 sites, on a lattice from r²SCAN in our DFT code, with one mean-value k-point, a cutoff of 410 eV and the PAW files F, O, Y_sv and Zr_sv. The start is the lowest state of this charge in an earlier search of many sites, shapes and spins, in r²SCAN and HSE06. Its relaxation is in the meta-GGA r²SCAN, as a closed shell. That state's bonds, charges and core levels are used to choose at most three atoms, within 5.5 Å of the defect. On that structure, r²SCAN, the screened hybrid HSE06 and the GGA PBEsol give each one's binding energy as the difference of two total energies (ΔSCF), without and with a whole core hole. Its electron leaves the cell, the valence electrons relax, and the atoms and the other core electrons are held. The hole has no spin, and there is no spin–orbit coupling. Such an energy holds a constant of the PAW file, so only its shift is given, from a reference in the same supercell. Our own code aligns each cell with the perfect one by its far atoms' core levels, and takes out the potential of a charged defect's images, as Kumagai and Oba's point charges (Phys. Rev. B 89, 195205) in the crystal's calculated static permittivity. Bader charges are from critic2, with the smooth valence density summed in the whole density's basins, so they can differ from all-electron ones. The warm-ups start from neutral atoms' density, which in a charged cell draws a harmless warning from VASP's mixer (BRMIX).", "definitions": "A positive shift is to a higher binding energy. It's that between two peaks of one sample, with one Fermi level, in the limit of few defects. A defect that moves the Fermi level also moves all the peaks together, which isn't counted. A charged defect's own potential is counted, with no screening by free carriers or by a nearby defect of the other sign. The initial-state part is from the Kohn–Sham core level in the ground state, and the screening part is the rest, which is negative where the electrons screen the hole better than at the reference. The final state is the one that an SCF with a closed shell reached, and there are no satellites, widths or intensities. Few atoms lie beside a dilute defect, so a shift doesn't show that its peak could be seen. A small v is a vacancy.", "lab_check": "This method missed its lab check, whose mark was a mean miss of 25%. On 36 shifts of a host's atom with one or two known bonds changed, r²SCAN's mean miss was 0.63 eV, or 56% of the measured shifts' mean size (59% in HSE06 and 52% in PBEsol). Of the 34 that were measured at 0.3 eV or more, it gave 33 the right sign and 1 almost no shift, but it gave the smaller shift of Si–H in silicon the wrong sign. All are lines of O, C, Si, Ge or As, so no metal's line was checked, and none was measured at a lone defect in a bulk crystal. They are of the same bond at a surface, at an interface or in a film, where its strain, screening and charge differ. Our shift was too large in 13 of the 14 where our defect was charged (mostly O–H), and too small in 15 of the 22 where it was neutral. On 6 shifts between two forms of a guest, mostly in heavily doped or implanted samples, r²SCAN's mean miss was 2.55 eV (89%), with every sign right. Most of that miss is from two shifts in SiO₂ between forms of opposite charge, which it made about 2.5 times too large.", "known_error": "In our tests in r²SCAN, a cell about twice as large moved 35 shifts at 16 charged defects by a mean 0.02 eV (1.5% of their mean size) and at most 0.08, and 12 shifts at 6 neutral ones by a mean 0.04 eV (6%) and at most 0.15, at a deep defect in silicon. A cutoff of 600 eV with harder PAW files for the light elements moved 20 shifts by a mean 0.01 eV (0.7%). Like atoms' core levels in the perfect cells differ by up to 0.04 eV, and mostly by under 0.01, so a shift of under 0.1 eV means little. Searching 61 defects again, with three times the random moves, found a lower state at 7 of their 183 stable charges (4%).", "notes": ["In the search for starts, another spin was too close to this closed shell to tell which is lower."], "lines": [{"line": "F 1s", "atom": "F1", "which": "the defect's own F", "neighbours_in_r²SCAN": "4 Y at 2.30 to 2.41 Å and 5 O at 2.57 to 2.71 Å", "Bader_charge_in_r²SCAN_e": -0.87, "against": "the line of F_O(+1) in the same crystal", "shift_eV": {"r²SCAN": -2.07, "HSE06": -2.16, "PBEsol": -1.89}, "agreement_between_methods": "The three methods agree on the sign. They span 0.27 eV, or 13% of their mean size.", "parts_in_r²SCAN_eV": {"initial_state": -1.9, "screening": -0.17}, "alignment_and_images_included_in_r²SCAN_eV": -0.62, "reference_sites_in_r²SCAN": [{"neighbours": "4 Y at 2.35 to 2.48 Å and 5 O at 2.87 to 3.02 Å", "Bader_charge_e": -0.86}]}, {"line": "Zr 3d", "atom": "Zr2", "which": "the defect's own Zr", "neighbours_in_r²SCAN": "5 O at 2.09 to 2.86 Å", "Bader_charge_in_r²SCAN_e": 1.43, "against": "the line of Zr_Y(+1) in the same crystal", "note": "With the hole the far atoms feel only part of the charge that they do of a hole in the perfect crystal (68% in r²SCAN and 67% in PBEsol). So some charge may have fallen towards that hole, or another final state may lie close by, and this shift is less sure.", "shift_eV": {"r²SCAN": -2.95, "HSE06": -3.17, "PBEsol": -2.59}, "agreement_between_methods": "The three methods agree on the sign. They span 0.58 eV, or 20% of their mean size.", "parts_in_r²SCAN_eV": {"initial_state": -1.86, "screening": -1.09}, "alignment_and_images_included_in_r²SCAN_eV": -0.65, "reference_sites_in_r²SCAN": [{"neighbours": "6 O at 2.11 to 2.21 Å", "Bader_charge_e": 2.61}]}, {"line": "O 1s", "atom": "O5", "which": "the O whose bonds the defect changes most, or one of several such, which is on or near a site of its own, 2.1 Å from the nearest part of the defect", "neighbours_in_r²SCAN": "1 Zr at 2.11 Å and 3 Y at 2.22 to 2.33 Å", "Bader_charge_in_r²SCAN_e": -1.44, "against": "the line of O in the perfect crystal", "shift_eV": {"r²SCAN": -0.39, "HSE06": -0.39, "PBEsol": -0.31}, "agreement_between_methods": "The three methods agree on the sign. They span 0.08 eV, or 22% of their mean size.", "parts_in_r²SCAN_eV": {"initial_state": -0.23, "screening": -0.16}, "alignment_and_images_included_in_r²SCAN_eV": -0.36, "reference_sites_in_r²SCAN": [{"neighbours": "4 Y at 2.25 to 2.33 Å", "Bader_charge_e": -1.47}]}], "structure_in_r²SCAN": {"shape": "One F lies between the sites, with 4 Y at 2.30 to 2.41 Å and 5 O at 2.57 to 2.71 Å. One Zr lies 0.44 Å from a 6-fold site of Y, with 5 O at 2.09 to 2.86 Å. A 4-fold site of O is empty, 2.28 Å from the F and 2.56 Å from the Zr. Those two atoms are 4.30 Å apart. The site of Y that holds Zr is of kind 2 of 2, which has 6 O at 2.25 to 2.33 Å in the perfect crystal.", "largest_force_eV_per_Å": 0.04, "triplet_above_the_closed_shell_at_this_structure_and_k_point_eV": 0.64, "nearest_and_most_shifted_atoms": {"columns": "atom, x, y and z (Å from the defect's middle), Bader charge (e), and initial-state shift (eV; F 1s, O 1s, Y 3d and Zr 3d) from its own site in the perfect crystal, or for one of the defect's own atoms from its reference", "rows": ["F1 -0.209 -2.099 0.284 -0.87 -1.90", "Zr2 0.833 1.961 -0.666 +1.43 -1.86", "O3 2.145 0.569 0.181 -1.47 -0.06", "O4 -0.299 2.982 0.779 -1.45 -0.14", "O5 2.211 2.535 -2.156 -1.44 -0.23", "Y6 -1.588 -1.039 -1.224 +2.07 -0.32", "O7 -0.515 3.070 -2.042 -1.46 -0.11", "Y8 0.964 -0.730 1.727 +2.05 -0.45", "Y9 -1.735 1.639 1.795 +1.56 -0.58", "Y10 1.287 -3.591 -0.847 +2.23 -0.32", "Y11 -1.568 -3.554 1.650 +2.23 -0.25", "O12 2.307 -2.274 0.762 -1.45 -0.66", "O13 -0.263 -2.725 -2.214 -1.45 -0.75", "O14 -2.823 -2.171 0.334 -1.47 -0.67", "O15 -0.134 -2.275 2.927 -1.46 -0.53", "O16 -0.261 -4.805 0.245 -1.46 -0.50", "O17 -0.234 0.149 -2.603 -1.46 -0.81", "Y18 1.102 4.561 1.634 +2.09 -0.58", "Y19 0.965 -1.396 -3.584 +2.19 -0.61", "Y20 -1.682 -3.684 -3.581 +2.20 -0.55"]}, "references": {"F_O(+1)": "One F lies on a 4-fold site of O, with 4 Y at 2.35 to 2.48 Å and 5 O at 2.87 to 3.02 Å.", "Zr_Y(+1)": "One Zr lies on a 6-fold site of Y, with 6 O at 2.11 to 2.21 Å. The site of Y that holds Zr is of kind 2 of 2, which has 6 O at 2.25 to 2.33 Å in the perfect crystal."}, "primitive_cell_Å": ["5.3045 5.3045 5.3045", "5.3045 -5.3045 -5.3045", "-5.3045 5.3045 -5.3045"], "supercell_matrix": [[-1, 1, 0], [0, -1, 1], [1, 2, 1]], "nearest_image_Å": 15}, "run_times": ["r²SCAN relaxation in VASP, with core levels and a triplet's single point, 3 runs (160 atoms): 1,080 to 3,476 s each on 16 vCPUs (AMD EPYC).", "r²SCAN relaxation of the perfect cell in VASP, with core levels and Bader charges (160 atoms): 566 s on 16 vCPUs (AMD EPYC).", "r²SCAN single point in VASP, and its Bader charges in critic2, 4 runs (160 atoms): 420 to 779 s each on 16 vCPUs (AMD EPYC, Intel Xeon).", "r²SCAN single points without a core hole and with each, in VASP, from a semilocal warm-up, 4 runs (160 atoms): 897 to 3,041 s each on 16 vCPUs (AMD EPYC, Intel Xeon).", "HSE06 single point without a core hole, in VASP, from a semilocal warm-up, 4 runs (160 atoms): 3,100 to 3,844 s each on 16 vCPUs (AMD EPYC).", "HSE06 single point with a core hole, in VASP, from a semilocal warm-up, 6 runs (160 atoms): 2,647 to 5,346 s each on 16 vCPUs (AMD EPYC, Intel Xeon).", "PBEsol single points without a core hole and with each, in VASP, from a semilocal warm-up, 4 runs (160 atoms): 494 to 1,033 s each on 16 vCPUs (AMD EPYC).", "PBEsol single point without a core hole, in VASP, from a semilocal warm-up (160 atoms): 256 s on 16 vCPUs (AMD EPYC)."]}